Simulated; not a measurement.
{"formula": "PbLaO2(NO3)", "space_group": "Cm", "property": "spin–orbit splittings at the band edges", "method": {"name": "r²SCAN with spin–orbit coupling", "program": "dft", "known_error": "In our tests on 11 semiconductors with no atom heavier than tellurium, r²SCAN's split-off energies were typically 5% under the measured ones (in Carrier and Wei, arXiv:cond-mat/0403409), while its gaps are usually too narrow, and its spin splittings have had only one test against measurement (Sakano et al., arXiv:1205.3005)."}, "notes": ["The bands, and so the gap, were made self-consistent with spin–orbit coupling, with no atom moved.", "Coordinates of k are in the reciprocal axes of the conventional cell.", "The remaining notes are on the crystal's structure and ground state.", "The gap in r²SCAN+rVV10 is typically 20 to 30% too narrow, by our tests."], "structure": {"cell": {"a": 13.417, "b": 4.651, "c": 3.843, "beta": 96.89}, "sites": [["Pb", "2a", 0, 0, 0], ["La", "2a", 0.3388, 0, 0.4246], ["N", "2a", 0.6865, 0, 0.7545], ["O", "2a", 0.4322, 0, 0.9668], ["O", "2a", 0.6177, 0, 0.5101], ["O", "2a", 0.8982, 0, 0.4605], ["O", "4b", 0.2221, 0.2668, 0.8789]], "relaxed_in": "r²SCAN+rVV10", "starting_structure": "a calculated one from the Materials Project"}, "values": {"r²SCAN_gap_without_the_coupling_eV": 2.45, "r²SCAN_gap_with_the_coupling_eV": 2.47, "valence_top_at": "near k = (0.1, 0.01, −0.5)", "conduction_bottom_at": "near k = (0.44, 0, −0.24)", "valence_spin_splitting_meV": 5, "valence_spin_splitting_coefficient_α_eV_Å": 0.11, "conduction_spin_splitting_meV": 11}, "ground_state": {"method": "r²SCAN+rVV10", "program": "dft", "energy_above_hull_meV_per_atom": 63, "magnetic_order": "none"}, "notes_on_the_results": {"notes": ["Without the coupling, neither edge is a threefold level that lies clear of the other bands, so no split-off energy is given.", "Spins at the valence edge: the band's two branches lie 5.2 meV apart. The edge lies 0.047 Å⁻¹ from the zone-boundary point k = (0, 0, 0.5), where time reversal makes them meet, and 1.2 meV higher than the band there. Near that point they part by 2αk, with a linear coefficient α of 0.11 eV Å along [0 1 0], 0.06 along [2 0 −1], and next to nothing at right angles to both. The edge's offset is partly in a direction with less splitting, and parts the levels only as 0.023 Å⁻¹ would at the largest α. The spins mix Rashba's pattern with Dresselhaus's. Their component along any one axis makes up at most 79% of their squared length, with each direction of k weighted by its splitting squared. Rashba's pattern makes up 60% of the spins' squared length, with the same weights.", "Spins at the conduction edge: the band's two branches lie 11 meV apart, with their spins along [0 1 0]. The edge is a valley away from the k-points at which time reversal makes them meet, so it has no linear coefficient. Of such points the band comes nearest to the edge at Γ, 69 meV higher, near which its branches part by 2αk, with α of 0.11 eV Å along [0 1 0], under 0.05 roughly along [2 0 −3], and next to nothing at right angles to both."]}, "run_times": {"this_property": ["r²SCAN single point, 2 runs (8 atoms): 7 s (75 k-points) and 10 s (320 k-points) on 4 vCPUs (Intel Xeon 6975P-C).", "r²SCAN single point with band energies, 3 runs (8 atoms, 75 k-points): from 9 s (bands at 23 k-points) to 36 s (bands at 155 k-points) on 4 vCPUs (Intel Xeon), summing to 54 s.", "r²SCAN+SOC single point with band energies (8 atoms, 75 k-points, with a search for the band edges over many further k-points): 16 s on 16 vCPUs (Intel Xeon).", "Together these used 9.0 vCPU-minutes."]}}